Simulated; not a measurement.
{"formula": "Y3Sb5O12", "space_group": "I-43m", "property": "piezoelectric response", "method": {"name": "r²SCAN, from the Berry phases and stresses of strained cells, the Born charges and the vibrations at Γ, at 0 K", "program": "dft", "known_error": "In our tests of r²SCAN on three crystals like wurtzite, d₃₃ was 2 to 20% from the measured one, and a soft crystal's coefficients, or those whose electrons' and atoms' parts largely cancel, can be much further off."}, "notes": ["The coefficients are the independent ones of one domain, in Voigt's notation, with x along a and y in the plane of a and b. e is for a held strain, and d for a free crystal. Both change sign in the inverted crystal.", "The values leave out spin–orbit coupling.", "The remaining notes are on the crystal's structure and ground state.", "The gap in r²SCAN is typically 20 to 30% too narrow, by our tests."], "values": {"largest_longitudinal_e_C_per_m2": 0.3, "largest_longitudinal_d_pC_per_N": 3.6, "largest_shear_d_pC_per_N": 6.2, "size_of_hydrostatic_d_pC_per_N": 0.0, "largest_longitudinal_g_mV_m_per_N": 22.1, "largest_thickness_coupling_k2_percent": 0.4, "largest_shear_thickness_coupling_k2_percent": 1.0, "largest_clamped_film_e31f_C_per_m2": 0.3, "largest_harvesting_figure_GPa": 0.57, "e_C_per_m2": {"e14": 0.26}, "d_pC_per_N": {"d14": 6.2}, "elastic_constants_GPa": {"C11": 147, "C12": 34.3, "C44": 41.9}}, "structure": {"cell": {"a": 10.788}, "sites": [["Y", "12d", 0.25, 0.5, 0], ["Sb", "8c", 0.2424, 0.2424, 0.2424], ["Sb", "12e", 0.2825, 0, 0], ["O", "24g", 0.0999, 0.0999, 0.3968], ["O", "24g", 0.1394, 0.1394, 0.6606]], "relaxed_in": "r²SCAN", "starting_structure": "a calculated one from the Materials Project"}, "ground_state": {"method": "r²SCAN", "program": "dft", "energy_above_hull_meV_per_atom": 0, "magnetic_order": "none"}, "notes_on_the_results": {"notes": ["The longitudinal e is largest in size along [111], at +0.30 C/m². Of that, −0.04 comes from the electrons with the atoms held, and +0.34 from the atoms' shifts, to which the vibration at 270 cm⁻¹ (43% O, 42% Y and 15% Sb, by kinetic energy) gives +0.28.", "A plate's most nearly longitudinal thickness vibration has a coupling k² of up to 0.4%, with the plate's normal along [111]. Along it, the static permittivity with the cell held is 18.0, and the stiffness against stretching is 128 GPa. A shear thickness vibration's k² is up to 1.0%, with the normal along [110]. Its motion is along (x, y, z) = (0.00, 0.00, 1.00), with an e of 0.26 C/m² in size and a stiffness at zero field of 41.9 GPa. The static permittivity along that normal is 18.0.", "In a film that its substrate holds in the plane, the transverse coefficient e₃₁,f, which is the charge on its faces for a stretch in the plane, is up to 0.30 C/m² in size, with the film's normal along (x, y, z) = (0.39, 0.39, 0.83). With that normal, e₃₁,f is −0.30 C/m² for a stretch along (x, y, z) = (0.71, −0.71, 0.00), against −0.06 for one across that. Of the −0.30, +0.04 comes from the electrons with the atoms held, and −0.34 from the atoms' shifts, to which the vibration at 270 cm⁻¹ (43% O, 42% Y and 15% Sb, by kinetic energy) gives −0.29. The harvesting figure e₃₁,f²/ε is up to 0.57 GPa, with the normal along (x, y, z) = (0.39, 0.39, 0.83), where the film's relative permittivity is 18.1.", "In size, the largest longitudinal d is 3.6 pC/N, along [111]. The largest voltage coefficient g of a plate with electrodes on its faces, which is d over the free crystal's permittivity, both along its normal, is 22.1 mV m/N, along [111]. The largest shear coefficient of any cut is 6.2 pC/N in size, with the field along [001], and the shear in the plane normal to the field. The crystal isn't polar, so an equal pressure on all sides gives no polarisation."]}, "run_times": {"this_property": ["r²SCAN DFPT Γ-point phonons, permittivity and Born charges with their ground state (40 atoms, 3×3×3 k-mesh, further k-points of its own for the field's response): 5.7 min on 16 vCPUs (Intel Xeon).", "r²SCAN single point with Berry-phase polarisation, 3 runs (40 atoms, 3×3×3 k-mesh): 27 to 50 s each on 4 vCPUs (AMD EPYC), summing to 2.0 min.", "Together these used 1.7 vCPU-hours."]}}